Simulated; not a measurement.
{"film": "amorphous In–Zn oxide (In:Zn = 1:3)", "defect": "two H in an oxygen vacancy", "method": "Plane-wave PAW DFT in VASP 6.6.1, with the potentials In_d, Ga_d_GW, Zn, O and H, at 450 eV, in a periodic amorphous cell of about 72 metal atoms, made self-consistent at the one k-point (¼, ¼, ¼). Each run begins with a rough one in PBEsol, which in a charged cell gives a BRMIX warning, as it starts from neutral atoms. Every run is a single point at a structure that r²SCAN relaxed in our DFT code, in a cell that a learned potential had quenched. A defect's structure is a minimum from a search about one site. It needn't be the lowest there, nor its charge the stable one. The cell has one defect for about 100 O, and a uniform background cancels any charge. Its O are matched to the perfect film's by the least movement, which also names any vacant site, and a distance from the defect is from the nearest of that site and its H. r²SCAN and LAK are meta-GGAs, and HSE06 is a screened hybrid. A quadrupole coupling, as NMR sees it, is C_Q = eQV_zz/h, where V_zz is the largest principal value in size of the electric field gradient at the nucleus, with the atoms at rest and no spin. η is that tensor's asymmetry, from 0 to 1, and near 1 the sign of C_Q means little. Q is 2.85783 for ²H, −25.58 for ¹⁷O, 772 for ¹¹⁵In, 107 for ⁷¹Ga and 122 for ⁶⁷Zn, in mb (Pyykkö, Mol. Phys. 116, 1328, 2018), the last good to 8%. The cores are frozen, so their polarisation is left out. The atoms described are any H, any hydroxyl's O, the nearest metal to any H on metal and, where electrons are trapped, the nearby metal or pair of metals whose spheres gain most s electrons in r²SCAN. Beside an H, those must also match the metals that hold the electrons in our DFT code. If that leaves no O or no metal, the most changed one is added, which is that within 4 Å whose 1s level the defect moves most, up or down. In, Ga and Zn count as bonded to O within 2.65, 2.35 and 2.5 Å, and to H within 2.45, 2.2 and 2.25, and H to O within 1.3.", "film's_making": "The film is modelled by 7 cubic, periodic and stoichiometric cells of 153 atoms, with no surface and no hydrogen of their own. A learned potential cooled each from a melt, at 30 K/ps from 1,900 to 700 K, at no pressure. Most compositions were cooled more slowly, but those like this one then tend to crystallise. 3 more of this film's cells were dropped for beginning to crystallise. r²SCAN relaxed the cells to zero pressure, though a cube keeps a shear stress of about 1 GPa, and aged them: it put a vacancy (neutral, and +2) or a proton at each O, or a hydride beside each metal atom, relaxed, undid that and relaxed again, and kept any form that was over 0.04 eV lower with no O–O or metal–metal bond. A wider search can still find lower ones. A sputtered or ALD film isn't made so, and its structure may differ.", "known_errors": "Against PySCF's r²SCAN with all electrons in 11 small molecules, the gradients at In, Ga and Zn were on average 10 to 12% too small with the usual potentials, and 2 to 4% with semicore ones, which free the next s and p shells. With either they were about 4% too small at O, and 3% too large at H. In four cells of amorphous InGaZnO₄, semicore potentials raised In's by 10%, Ga's by 9% and Zn's by 4%. No value here is corrected for that. In five defects' cells with the usual potentials, a cutoff of 600 eV or four k-points moved an element's in r²SCAN by under 1% on average. No larger cell was tried, and no second code has repeated a film.", "lab_check": "Against seven measured couplings of Zn, Ga and O in crystalline oxides and hydroxides, r²SCAN's median miss was 20%, which misses our bar of 15%, LAK's 20% and HSE06's 18%. r²SCAN's were 20 to 26% too small at three Ga, 43% at the one Zn, and up to 17% too large at three O. With semicore potentials, which we tried afterwards, its median miss was 18%. We found none at In or H, or in a film.", "series": "Quadrupole couplings: pairs of H in oxygen vacancies in amorphous In–Zn oxide (In:Zn = 1:3)", "cell": {"name": "cell 2, site 141", "atoms_with_no_defect": "In18 Zn54 O81", "side_Å": 12.27, "film's_density_g/cm³": 6.03}, "charge": "0", "hydrogen_is": "two H on metals", "metals_about_the_vacant_site_in_the_perfect_film": "InZn3", "atoms_within_4_Å_of_the_defect_or_described_below,_by_their_numbers_in_this_cell,_xyz_in_Å": "the vacant site: -0.12 -0.74 0.45; H 152: 0.00 0.00 0.00; H 153: -0.72 -1.95 0.56; Zn 56: 0.16 1.26 0.94; Zn 18: 0.33 -2.43 1.71; Zn 32: -2.02 -0.85 0.42; In 6: 1.30 -0.61 -1.38; Zn 34: 0.41 -3.81 -1.02; O 143: -2.43 -0.84 2.40; O 150: -3.24 -2.12 -0.53; O 86: 1.10 -4.01 0.78; O 120: 0.17 0.75 -2.66; O 136: 2.58 -1.27 0.12; O 121: -1.57 -4.24 -0.78; O 137: -0.23 2.82 -0.17; O 76: -0.78 -3.63 2.84; O 91: -2.72 0.69 -0.58; O 90: 0.15 -2.30 -2.19; Zn 61: 2.53 -0.41 1.85; O 77: 2.45 1.36 -1.14; O 128: 1.96 1.46 1.79; Zn 21: -0.76 -4.95 1.38; In 15: -2.08 -2.60 -2.24; Zn 33: -3.26 -3.91 0.48; O 142: 1.60 -1.71 3.00; Zn 57: -1.81 0.86 -2.58; O 133: -0.77 2.06 2.45; In 5: 0.89 2.60 -1.93; Zn 31: -2.19 2.54 -0.23; Zn 67: -2.49 -2.73 3.38; Zn 30: -1.69 0.57 3.46; Zn 36: 2.86 2.54 0.39; O 145: -4.15 -2.91 2.09", "nuclei": [{"nucleus": "²H of atom 152", "is": "an H on metal", "neighbours_(and_how_many_O_each_metal_has)": "Zn at 1.58 Å (3 O), In at 1.99 Å (5 O), Zn at 2.23 Å (3 O); nearest O at 2.77 and 2.83 Å; H at 2.15 Å", "C_Q_MHz": {"r²SCAN": 0.067, "LAK": 0.069, "HSE06": 0.069}, "η": {"r²SCAN": 0.42, "LAK": 0.43, "HSE06": 0.44}}, {"nucleus": "²H of atom 153", "is": "an H on metal", "neighbours_(and_how_many_O_each_metal_has)": "Zn at 1.64 Å (3 O), Zn at 1.70 Å (3 O); nearest O at 2.74 and 2.75 Å; H at 2.15 Å", "C_Q_MHz": {"r²SCAN": 0.075, "LAK": 0.077, "HSE06": 0.078}, "η": {"r²SCAN": 0.21, "LAK": 0.21, "HSE06": 0.21}}, {"nucleus": "¹⁷O of atom 136", "is": "the most changed O within 4 Å", "neighbours_(and_how_many_O_each_metal_has)": "Zn at 1.90 Å (4 O), Zn at 1.93 Å (4 O), In at 2.08 Å (5 O)", "from_the_defect_Å": 2.77, "in_the_perfect_film": "Zn at 1.89 Å (4 O), Zn at 1.93 Å (4 O), In at 2.10 Å (6 O)", "moved_from_there_Å": 0.21, "in_the_perfect_film_in_r²SCAN": {"C_Q_MHz": 4.88, "η": 0.41}, "C_Q_MHz": {"r²SCAN": 5.01, "LAK": 4.71, "HSE06": 5.14}, "η": {"r²SCAN": 0.54, "LAK": 0.54, "HSE06": 0.57}}, {"nucleus": "⁶⁷Zn of atom 56", "is": "the nearest metal to an H on metal", "neighbours": "O at 1.95, 1.95 and 2.00 Å; H at 1.58 Å; nearest metal Zn at 2.83 Å", "from_the_defect_Å": 1.58, "in_the_perfect_film": "O at 1.95, 1.95, 2.00 and 2.02 Å; nearest metal Zn at 2.90 Å", "moved_from_there_Å": 0.24, "in_the_perfect_film_in_r²SCAN": {"C_Q_MHz": -14.6, "η": 0.82}, "C_Q_MHz": {"r²SCAN": 18.5, "LAK": 18.9, "HSE06": 19.1}, "η": {"r²SCAN": 0.94, "LAK": 0.96, "HSE06": 0.99}}, {"nucleus": "⁶⁷Zn of atom 18", "is": "the nearest metal to an H on metal", "neighbours": "O at 1.95, 1.98 and 1.99 Å; H at 1.64 Å; nearest metal Zn at 2.77 Å", "from_the_defect_Å": 1.64, "in_the_perfect_film": "O at 1.97, 1.98, 2.00 and 2.01 Å; nearest metal Zn at 2.87 Å", "moved_from_there_Å": 0.2, "in_the_perfect_film_in_r²SCAN": {"C_Q_MHz": 12.1, "η": 0.41}, "C_Q_MHz": {"r²SCAN": -14.0, "LAK": -14.4, "HSE06": -14.6}, "η": {"r²SCAN": 0.22, "LAK": 0.24, "HSE06": 0.25}}], "other_atoms_within_4_Å": {"columns": "the atom (and its neighbours), its distance from the defect in Å, C_Q in MHz in the perfect film in r²SCAN, the same here in r²SCAN, LAK and HSE06, and η here in r²SCAN", "rows": ["Zn 32 (3 O and 2 H, was 4 O) 1.70 13.8 -18.1 -18.6 -18.7 0.87", "In 6 (5 O and 1 H, was 6 O) 1.99 157 -149 -149 -160 0.36", "Zn 34 (4 O) 2.69 -19.9 -21.4 -21.6 -22.2 0.65", "O 143 (InZn3) 2.74 -2.31 -2.03 -1.97 -2.10 0.79", "O 150 (InZn3) 2.75 3.06 2.87 2.70 3.00 0.28", "O 86 (Zn4) 2.76 -1.76 -1.79 -1.70 -1.88 0.45", "O 120 (In2Zn2) 2.77 1.35 1.76 1.67 1.79 0.65", "O 121 (InZn4) 2.79 -1.64 1.76 1.67 1.82 0.95", "O 137 (InZn3) 2.84 -1.74 -2.34 -2.19 -2.54 0.33", "O 76 (Zn4) 2.84 1.77 2.26 2.27 2.25 0.41", "O 91 (Zn4) 2.87 -1.79 -2.29 -2.18 -2.36 0.56", "O 90 (In3Zn) 2.91 -1.53 -1.91 -1.76 -2.09 0.47", "Zn 61 (4 O) 3.02 8.1 9.5 9.6 9.7 0.81", "O 77 (In3Zn) 3.03 1.61 1.68 1.60 1.70 0.71", "O 128 (InZn3) 3.03 -1.35 -1.65 -1.64 -1.65 0.51", "Zn 21 (5 O) 3.12 28.7 35.4 36.2 35.7 0.72", "In 15 (5 O) 3.18 271 287 285 302 0.45", "Zn 33 (5 O) 3.21 20.7 21.0 21.7 21.1 0.56", "O 142 (InZn3) 3.22 -1.27 -0.84 -0.75 -0.96 0.51", "Zn 57 (5 O) 3.27 19.1 21.1 21.7 21.4 0.51", "O 133 (InZn3, was InZn4) 3.29 2.41 2.01 2.01 1.96 0.45", "In 5 (5 O) 3.36 137 137 136 146 0.59", "Zn 31 (4 O) 3.36 19.3 19.5 20.0 19.8 0.68", "Zn 67 (5 O) 3.42 21.0 20.3 20.8 20.6 0.70", "Zn 30 (4 O) 3.64 20.7 17.5 17.8 -18.1 0.99", "Zn 36 (4 O) 3.85 25.4 24.9 25.5 25.2 0.49", "O 145 (In2Zn2) 3.87 3.42 3.47 3.26 3.64 0.17"]}, "run_times": ["r²SCAN ground state, with core levels and field gradients, in VASP, 2 runs (153 to 154 atoms): 330 to 421 s each on 16 vCPUs (AMD EPYC, Intel Xeon).", "LAK ground state, with core levels and field gradients, in VASP (154 atoms): 697 s on 16 vCPUs (Intel Xeon).", "HSE06 ground state, with core levels and field gradients, in VASP (154 atoms): 2,045 s on 16 vCPUs (Intel Xeon)."]}